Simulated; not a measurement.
{"film": "amorphous Ga–Zn oxide (Ga:Zn = 1:5)", "defect": "an oxygen vacancy", "method": "Plane-wave PAW DFT in VASP 6.6.1, with the potentials In_d, Ga_d_GW, Zn, O and H, at 450 eV, in a periodic amorphous cell of about 72 metal atoms, made self-consistent at the one k-point (¼, ¼, ¼). Each run begins with a rough one in PBEsol, which in a charged cell gives a BRMIX warning, as it starts from neutral atoms. Every run is a single point at a structure that r²SCAN relaxed in our DFT code, in a cell that a learned potential had quenched. A defect's structure is a minimum from a search about one site. It needn't be the lowest there, nor its charge the stable one. The cell has one defect for about 100 O, and a uniform background cancels any charge. Its O are matched to the perfect film's by the least movement, which also names any vacant site, and a distance from the defect is from the nearest of that site and its H. r²SCAN and LAK are meta-GGAs, and HSE06 is a screened hybrid. A quadrupole coupling, as NMR sees it, is C_Q = eQV_zz/h, where V_zz is the largest principal value in size of the electric field gradient at the nucleus, with the atoms at rest and no spin. η is that tensor's asymmetry, from 0 to 1, and near 1 the sign of C_Q means little. Q is 2.85783 for ²H, −25.58 for ¹⁷O, 772 for ¹¹⁵In, 107 for ⁷¹Ga and 122 for ⁶⁷Zn, in mb (Pyykkö, Mol. Phys. 116, 1328, 2018), the last good to 8%. The cores are frozen, so their polarisation is left out. The atoms described are any H, any hydroxyl's O, the nearest metal to any H on metal and, where electrons are trapped, the nearby metal or pair of metals whose spheres gain most s electrons in r²SCAN. Beside an H, those must also match the metals that hold the electrons in our DFT code. If that leaves no O or no metal, the most changed one is added, which is that within 4 Å whose 1s level the defect moves most, up or down. In, Ga and Zn count as bonded to O within 2.65, 2.35 and 2.5 Å, and to H within 2.45, 2.2 and 2.25, and H to O within 1.3.", "film's_making": "The film is modelled by 7 cubic, periodic and stoichiometric cells of 150 atoms, with no surface and no hydrogen of their own. A learned potential cooled each from a melt, at 30 K/ps from 1,900 to 700 K, at no pressure. Most compositions were cooled more slowly, but those like this one then tend to crystallise. 1 more of this film's cells was dropped for beginning to crystallise. r²SCAN relaxed the cells to zero pressure, though a cube keeps a shear stress of about 1 GPa, and aged them: it put a vacancy (neutral, and +2) or a proton at each O, or a hydride beside each metal atom, relaxed, undid that and relaxed again, and kept any form that was over 0.04 eV lower with no O–O or metal–metal bond. A wider search can still find lower ones. A sputtered or ALD film isn't made so, and its structure may differ.", "known_errors": "Against PySCF's r²SCAN with all electrons in 11 small molecules, the gradients at In, Ga and Zn were on average 10 to 12% too small with the usual potentials, and 2 to 4% with semicore ones, which free the next s and p shells. With either they were about 4% too small at O, and 3% too large at H. In four cells of amorphous InGaZnO₄, semicore potentials raised In's by 10%, Ga's by 9% and Zn's by 4%. No value here is corrected for that. In five defects' cells with the usual potentials, a cutoff of 600 eV or four k-points moved an element's in r²SCAN by under 1% on average. No larger cell was tried, and no second code has repeated a film.", "lab_check": "Against seven measured couplings of Zn, Ga and O in crystalline oxides and hydroxides, r²SCAN's median miss was 20%, which misses our bar of 15%, LAK's 20% and HSE06's 18%. r²SCAN's were 20 to 26% too small at three Ga, 43% at the one Zn, and up to 17% too large at three O. With semicore potentials, which we tried afterwards, its median miss was 18%. We found none at In or H, or in a film.", "series": "Quadrupole couplings: oxygen vacancies in amorphous Ga–Zn oxide (Ga:Zn = 1:5)", "cell": {"name": "cell 7, site 124", "atoms_with_no_defect": "Ga12 Zn60 O78", "side_Å": 12.29, "film's_density_g/cm³": 5.27}, "charge": "0", "metals_about_the_vacant_site_in_the_perfect_film": "Zn4", "atoms_within_4_Å_of_the_defect_or_described_below,_by_their_numbers_in_this_cell,_xyz_in_Å": "the vacant site: 0.00 0.00 0.00; Zn 43: -1.27 -0.87 0.02; Zn 36: -0.24 0.72 1.55; Zn 31: -0.99 1.19 -1.78; O 108: 0.51 2.25 -1.36; O 116: -0.64 -2.39 -1.30; O 137: -2.62 0.20 -1.14; Zn 59: 2.72 -1.00 -0.39; Zn 40: 0.54 -1.31 -2.65; O 131: 2.15 -0.20 -2.20; O 82: -0.57 2.74 1.29; O 89: 1.20 0.60 2.94; O 110: -2.40 -1.91 1.36; O 143: -0.92 -0.08 -3.28; O 81: 2.09 -2.68 -0.94; O 80: -1.97 0.81 2.84; Ga 7: 0.57 -3.50 -0.39; Zn 65: 2.14 1.83 -2.23; Ga 11: 0.16 3.60 -0.20; O 87: 3.56 0.33 0.56; Zn 20: 2.99 0.84 2.31; Zn 45: -2.61 2.30 1.75", "about_this_form": ["In r²SCAN this form's highest filled level lies 0.3 to 0.7 eV under the conduction edge. ", "The film doesn't go back once this defect is undone, so its changes include a lasting rearrangement."], "nuclei": [{"nucleus": "¹⁷O of atom 110", "is": "the most changed O within 4 Å", "neighbours_(and_how_many_O_each_metal_has)": "Ga at 1.85 Å (4 O), Zn at 1.97 Å (4 O), Zn at 2.01 Å (4 O), Zn at 2.03 Å (3 O)", "from_the_defect_Å": 3.35, "in_the_perfect_film": "Ga at 1.88 Å (4 O), Zn at 1.94 Å (4 O), Zn at 2.00 Å (4 O), Zn at 2.01 Å (4 O)", "moved_from_there_Å": 0.07, "in_the_perfect_film_in_r²SCAN": {"C_Q_MHz": 1.43, "η": 0.85}, "C_Q_MHz": {"r²SCAN": -1.63, "LAK": -1.61, "HSE06": -1.77}, "η": {"r²SCAN": 0.78, "LAK": 0.76, "HSE06": 0.69}}, {"nucleus": "⁶⁷Zn of atom 43", "is": "a metal with a share of the trapped electrons", "neighbours": "O at 2.03, 2.08 and 2.10 Å; nearest metal Zn at 2.44 Å", "from_the_defect_Å": 1.54, "in_the_perfect_film": "O at 1.94, 1.95, 1.99 and 2.00 Å; nearest metal Zn at 2.78 Å", "moved_from_there_Å": 0.44, "s_electrons_gained_in_r²SCAN": 0.09, "in_the_perfect_film_in_r²SCAN": {"C_Q_MHz": -11.3, "η": 0.76}, "C_Q_MHz": {"r²SCAN": -9.1, "LAK": -10.0, "HSE06": -10.7}, "η": {"r²SCAN": 0.64, "LAK": 0.59, "HSE06": 0.57}}, {"nucleus": "⁶⁷Zn of atom 36", "is": "a metal with a share of the trapped electrons", "neighbours": "O at 2.01, 2.07 and 2.16 Å; nearest metal Zn at 2.44 Å", "from_the_defect_Å": 1.72, "in_the_perfect_film": "O at 1.94, 1.95, 1.98 and 2.03 Å; nearest metal Zn at 2.95 Å", "moved_from_there_Å": 0.29, "s_electrons_gained_in_r²SCAN": 0.09, "in_the_perfect_film_in_r²SCAN": {"C_Q_MHz": 16.0, "η": 0.2}, "C_Q_MHz": {"r²SCAN": 16.8, "LAK": 17.6, "HSE06": 17.7}, "η": {"r²SCAN": 0.79, "LAK": 0.83, "HSE06": 0.87}}], "other_atoms_within_4_Å": {"columns": "the atom (and its neighbours), its distance from the defect in Å, C_Q in MHz in the perfect film in r²SCAN, the same here in r²SCAN, LAK and HSE06, and η here in r²SCAN", "rows": ["Zn 31 (4 O, was 5 O) 2.36 19.8 -22.9 -23.2 -24.2 0.53", "O 108 (GaZn2) 2.68 4.38 5.05 4.69 5.26 0.31", "O 116 (GaZn3) 2.79 -1.63 -1.53 -1.47 -1.66 0.73", "O 137 (Zn5) 2.87 -3.21 -3.17 -3.03 -3.23 0.82", "Zn 59 (4 O) 2.92 -17.7 44.2 44.6 -46.3 0.99", "Zn 40 (4 O, was 5 O) 3.01 6.2 -10.4 -10.7 -10.7 0.72", "O 131 (Zn4) 3.08 2.90 -2.12 -2.03 -2.18 0.73", "O 82 (GaZn3) 3.08 -3.40 -3.08 -2.95 -3.25 0.77", "O 89 (Zn4) 3.23 -2.14 -1.89 -1.84 -1.98 0.55", "O 143 (Zn4) 3.41 2.83 2.28 2.21 2.29 0.56", "O 81 (GaZn2, was GaZn3) 3.53 3.51 4.71 4.50 4.83 0.53", "O 80 (Zn4) 3.55 -2.32 -1.78 -1.71 -1.83 0.44", "Ga 7 (4 O) 3.57 -12.7 14.9 14.8 15.5 0.99", "Zn 65 (4 O) 3.59 -12.2 -13.3 -13.4 -13.8 0.52", "Ga 11 (4 O) 3.61 11.8 12.7 12.7 13.1 0.47", "O 87 (Zn3) 3.62 2.53 3.98 3.69 4.15 0.67", "Zn 20 (4 O) 3.87 27.4 -26.5 -26.9 -27.8 0.56", "Zn 45 (4 O, was 5 O) 3.90 28.6 23.4 23.8 -24.2 0.97"]}, "run_times": ["r²SCAN ground state, with core levels and field gradients, in VASP, 2 runs (149 to 150 atoms): 432 to 501 s each on 16 vCPUs (Intel Xeon).", "LAK ground state, with core levels and field gradients, in VASP (149 atoms): 317 s on 16 vCPUs (AMD EPYC).", "HSE06 ground state, with core levels and field gradients, in VASP (149 atoms): 3,052 s on 16 vCPUs (AMD EPYC)."]}